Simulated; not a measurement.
{"pair": "F–Rb", "atomic_numbers": [9, 37], "series": ["Short-range repulsion between F and another atom", "Short-range repulsion between Rb and another atom"], "about": "The energy of two neutral atoms as they're pushed together, over that of the separate atoms in the same method. It sets how an ion scatters and slows in plasma etching, sputtering and implantation. Each value is that of the lowest electronic state found with the nuclei at rest. A real collision can be too fast to stay in that state, and can eject electrons, and in a solid the neighbours change the last few eV.", "method": "All-electron calculations in PySCF, spin-unrestricted, with scalar relativity (spin-free X2C), Gaussian nuclei, density fitting and no spin–orbit coupling. The basis is Dyall's uncontracted all-electron triple-zeta one, to which we added even-tempered diffuse functions, and d and f functions in its gaps. It has no counterpoise correction. Of the functionals, r²SCAN is the main one, and only ωB97M-V has a term for dispersion.", "search": "At each distance r²SCAN searched the spins and the numbers of filled σ, π, δ and φ orbitals, in the like double-zeta basis, with real orbitals and the symmetry C2v. It moved one electron at a time, tried the neighbouring distances' configurations and orbitals, and tried opposite spins on the two atoms. The other methods ranked up to twelve of its configurations within 2 eV of its lowest, in that basis. Its own lowest few and each of theirs were then run in the triple-zeta basis, where each method gives its lowest. They all start from r²SCAN's orbitals, so they can miss a state that it puts higher or lacks, as where Hartree–Fock would part the two spins further, or slide into another of the same symmetry. No solution's stability was tested, so one may be a saddle point, and too high. For each free atom, up to eight within 2 eV were run in every method. A d-block atom was also run from every high-spin filling of its s and d orbitals, and of their hybrids. Under about 100 eV, Hartree–Fock then made a like search of its own for the pair, and gives the lower of its two results. MP2 and CCSD(T) weren't run on that search's states.", "correlated_methods": "CCSD(T) is unrestricted MP2 in the triple-zeta basis, plus the difference between CCSD(T) and MP2 in the double-zeta one, without its highest empty orbitals. For the pair it's the lowest over the configurations that are lowest in r²SCAN, ωB97M-V or MP2. A run with an amplitude over 0.6 has broken down, and isn't counted, for the pair or for an atom. CCSD(T) also needs the same Hartree–Fock determinant in both bases. So under 100 eV it isn't given where a jump in the difference between their MP2 correlation energies suggests otherwise, as at about 0.2% of points. MP2 and CCSD(T) correlate the outer 36 of the 46 electrons, and are given only at distances where a gap still lies between those and the rest. In MP2 tests of four heavy pairs that freeze shallow shells, that raised the repulsion by up to 4% at 20 to 110 eV, and by up to 16% at a few eV.", "formulas": "ZBL, Kr–C and Molière aren't calculations of this pair. They're the general screened Coulomb formulas that simulators of sputtering and implantation use, with the last two on Firsov's screening length, as in SDTrimSP's manual (Mutzke et al., report IPP 2019-02).", "numerical_checks": "A sample of 89 pairs was searched again, about twice as widely. Atoms with open d shells are the hardest to search, and there is one such atom in 39 of those pairs, and two in 14. Of the sample's 1845 distances, the second search was over 0.05 eV lower at 5 (at worst by 0.08 eV, for Mg–La at 2.2 Å, or 4% of its energy of 2.11 eV), and the first at 4 (at worst by 0.12 eV, for Br–Zr at 2 Å, or 7.1% of its energy of -1.67 eV). At 24 test geometries of 12 pairs, a much finer grid, exact integrals on the same density, and dropping fewer nearly dependent functions each moved r²SCAN's repulsion by at most 0.004 eV, and at most 0.7%.", "lab_check": "This sort of pair hasn't been checked against measurements, which we have only for pairs of noble gases. Pairs of noble gases missed our check against 26 curves of 14 pairs, which were fitted to the scattering of fast beams between 1954 and 1974, and mostly come from one review (Leonas, Sov. Phys. Usp. 15, 266 (1973)). At the middles of those curves, from 0.4 to 78 eV, r²SCAN's closest approach is off by a mean 5.4% (the mark was 5%, the signed mean is +3.7% and the worst 13%), CCSD(T)'s by 5.4% and the ZBL formula's by 9.7%. In its changes between pairs, of a mean 0.61 Å, r²SCAN is off by 21% (the mark was a third), with the right sign in 219 of the 222 over 0.1 Å.", "free_atoms_in_r²SCAN": {"F": {"spin": 1, "highest_filled_level_eV": -10.77}, "Rb": {"spin": 1, "highest_filled_level_eV": -2.49}}, "energies_eV": [{"distance_Å": 0.15, "r²SCAN": 11003.4, "LDA": 10991.5, "PBE0": 11001.1, "ωB97M-V": 11004.4, "Hartree–Fock": 11008.0, "MP2": 11002.5, "CCSD(T)": 11003.1, "ZBL": 11126.3, "Kr–C": 11118.5, "Molière": 10667.3}, {"distance_Å": 0.2, "r²SCAN": 6430.3, "LDA": 6418.6, "PBE0": 6428.3, "ωB97M-V": 6431.5, "Hartree–Fock": 6436.2, "MP2": 6430.2, "CCSD(T)": 6430.8, "ZBL": 6398.3, "Kr–C": 6437.6, "Molière": 6223.1}, {"distance_Å": 0.25, "r²SCAN": 4099.2, "LDA": 4088.8, "PBE0": 4098.2, "ωB97M-V": 4100.8, "Hartree–Fock": 4108.5, "MP2": 4101.4, "CCSD(T)": 4102.1, "ZBL": 3995.8, "Kr–C": 4065.2, "Molière": 3993.6}, {"distance_Å": 0.3, "r²SCAN": 2698.6, "LDA": 2690.1, "PBE0": 2697.7, "ωB97M-V": 2699.8, "Hartree–Fock": 2705.7, "MP2": 2699.5, "CCSD(T)": 2700.2, "ZBL": 2637.7, "Kr–C": 2715.2, "Molière": 2734.1}, {"distance_Å": 0.35, "r²SCAN": 1837.9, "LDA": 1830.1, "PBE0": 1836.8, "ωB97M-V": 1838.2, "Hartree–Fock": 1843.4, "MP2": 1837.6, "CCSD(T)": 1838.0, "ZBL": 1813.9, "Kr–C": 1886.6, "Molière": 1959.6}, {"distance_Å": 0.4, "r²SCAN": 1293.2, "LDA": 1286.3, "PBE0": 1292.2, "ωB97M-V": 1293.4, "Hartree–Fock": 1297.7, "MP2": 1292.8, "CCSD(T)": 1293.1, "ZBL": 1288.0, "Kr–C": 1350.5, "Molière": 1452.0}, {"distance_Å": 0.45, "r²SCAN": 938.8, "LDA": 932.5, "PBE0": 937.9, "ωB97M-V": 939.0, "Hartree–Fock": 942.8, "MP2": 938.4, "CCSD(T)": 938.6, "ZBL": 938.5, "Kr–C": 989.7, "Molière": 1102.6}, {"distance_Å": 0.5, "r²SCAN": 700.3, "LDA": 694.6, "PBE0": 699.5, "ωB97M-V": 700.5, "Hartree–Fock": 704.2, "MP2": 700.0, "CCSD(T)": 700.3, "ZBL": 698.6, "Kr–C": 739.6, "Molière": 852.9}, {"distance_Å": 0.6, "r²SCAN": 409.2, "LDA": 404.6, "PBE0": 408.7, "ωB97M-V": 409.5, "Hartree–Fock": 413.1, "MP2": 409.0, "CCSD(T)": 409.5, "ZBL": 407.1, "Kr–C": 432.8, "Molière": 530.7}, {"distance_Å": 0.7, "r²SCAN": 240.3, "LDA": 236.7, "PBE0": 240.0, "ωB97M-V": 240.6, "Hartree–Fock": 243.5, "MP2": 240.1, "CCSD(T)": 240.5, "ZBL": 249.9, "Kr–C": 266.1, "Molière": 342.2}, {"distance_Å": 0.8, "r²SCAN": 140.3, "LDA": 137.4, "PBE0": 140.0, "ωB97M-V": 140.5, "Hartree–Fock": 142.9, "MP2": 140.1, "CCSD(T)": 140.4, "ZBL": 159.4, "Kr–C": 169.9, "Molière": 226.0}, {"distance_Å": 0.9, "r²SCAN": 82.83, "LDA": 80.35, "PBE0": 82.59, "ωB97M-V": 82.94, "Hartree–Fock": 85.27, "MP2": 82.67, "CCSD(T)": 82.98, "ZBL": 104.7, "Kr–C": 111.8, "Molière": 151.9}, {"distance_Å": 1.0, "r²SCAN": 49.88, "LDA": 47.66, "PBE0": 49.67, "ωB97M-V": 49.92, "Hartree–Fock": 52.29, "MP2": 49.75, "CCSD(T)": 50.06, "ZBL": 70.42, "Kr–C": 75.29, "Molière": 103.4}, {"distance_Å": 1.1, "r²SCAN": 30.65, "LDA": 28.63, "PBE0": 30.46, "ωB97M-V": 30.63, "Hartree–Fock": 33.1, "MP2": 30.57, "CCSD(T)": 30.88, "ZBL": 48.32, "Kr–C": 51.65, "Molière": 71.1}, {"distance_Å": 1.2, "r²SCAN": 18.99, "LDA": 17.14, "PBE0": 18.83, "ωB97M-V": 18.94, "Hartree–Fock": 21.5, "MP2": 18.95, "CCSD(T)": 19.27, "ZBL": 33.73, "Kr–C": 35.95, "Molière": 49.31}, {"distance_Å": 1.3, "r²SCAN": 11.44, "LDA": 9.75, "PBE0": 11.34, "ωB97M-V": 11.4, "Hartree–Fock": 14.03, "MP2": 11.42, "CCSD(T)": 11.76, "ZBL": 23.91, "Kr–C": 25.31, "Molière": 34.45}, {"distance_Å": 1.4, "r²SCAN": 6.205, "LDA": 4.664, "PBE0": 6.17, "ωB97M-V": 6.197, "Hartree–Fock": 8.844, "MP2": 6.182, "CCSD(T)": 6.545, "ZBL": 17.18, "Kr–C": 17.99, "Molière": 24.2}, {"distance_Å": 1.5, "r²SCAN": 2.45, "LDA": 1.041, "PBE0": 2.472, "ωB97M-V": 2.476, "Hartree–Fock": 5.068, "MP2": 2.403, "CCSD(T)": 2.78, "ZBL": 12.51, "Kr–C": 12.89, "Molière": 17.09}, {"distance_Å": 1.6, "r²SCAN": -0.23, "LDA": -1.522, "PBE0": -0.166, "ωB97M-V": -0.192, "Hartree–Fock": 2.308, "MP2": -0.305, "CCSD(T)": 0.069, "ZBL": 9.211, "Kr–C": 9.288, "Molière": 12.13}, {"distance_Å": 1.8, "r²SCAN": -3.367, "LDA": -4.455, "PBE0": -3.245, "ωB97M-V": -3.341, "Hartree–Fock": -1.036, "MP2": -3.489, "CCSD(T)": -3.137, "ZBL": 5.16, "Kr–C": 4.897, "Molière": 6.173}], "closest_approach": {"about": "The turning point of a head-on collision with that energy in the centre-of-mass frame, by interpolating each method's energies.", "values": [{"energy_eV": 1, "distance_Å": {"r²SCAN": 1.55, "LDA": 1.501, "PBE0": 1.551, "ωB97M-V": 1.551, "Hartree–Fock": 1.658, "MP2": 1.547, "CCSD(T)": 1.562, "ZBL": 2.445, "Kr–C": 2.316, "Molière": 2.356}, "formulas'_errors_in_%_of_r²SCAN's_distance": {"ZBL": 57.7, "Kr–C": 49.4, "Molière": 52.1}, "of_the_methods_but_Hartree–Fock": {"spread_in_%_of_r²SCAN's_distance": 3.9, "against_ZBL": "all stop the atoms closer together"}}, {"energy_eV": 3, "distance_Å": {"r²SCAN": 1.483, "LDA": 1.442, "PBE0": 1.483, "ωB97M-V": 1.484, "Hartree–Fock": 1.573, "MP2": 1.482, "CCSD(T)": 1.493, "ZBL": 2.0, "Kr–C": 1.956, "Molière": 2.018}, "formulas'_errors_in_%_of_r²SCAN's_distance": {"ZBL": 34.9, "Kr–C": 31.9, "Molière": 36.1}, "of_the_methods_but_Hartree–Fock": {"spread_in_%_of_r²SCAN's_distance": 3.5, "against_ZBL": "all stop the atoms closer together"}}, {"energy_eV": 10, "distance_Å": {"r²SCAN": 1.324, "LDA": 1.296, "PBE0": 1.323, "ωB97M-V": 1.324, "Hartree–Fock": 1.375, "MP2": 1.324, "CCSD(T)": 1.33, "ZBL": 1.573, "Kr–C": 1.577, "Molière": 1.657}, "formulas'_errors_in_%_of_r²SCAN's_distance": {"ZBL": 18.8, "Kr–C": 19.1, "Molière": 25.1}, "of_the_methods_but_Hartree–Fock": {"spread_in_%_of_r²SCAN's_distance": 2.6, "against_ZBL": "all stop the atoms closer together"}}, {"energy_eV": 30, "distance_Å": {"r²SCAN": 1.104, "LDA": 1.091, "PBE0": 1.103, "ωB97M-V": 1.104, "Hartree–Fock": 1.122, "MP2": 1.104, "CCSD(T)": 1.106, "ZBL": 1.234, "Kr–C": 1.251, "Molière": 1.339}, "formulas'_errors_in_%_of_r²SCAN's_distance": {"ZBL": 11.7, "Kr–C": 13.3, "Molière": 21.2}, "of_the_methods_but_Hartree–Fock": {"spread_in_%_of_r²SCAN's_distance": 1.4, "against_ZBL": "all stop the atoms closer together"}}, {"energy_eV": 100, "distance_Å": {"r²SCAN": 0.864, "LDA": 0.859, "PBE0": 0.863, "ωB97M-V": 0.864, "Hartree–Fock": 0.869, "MP2": 0.864, "CCSD(T)": 0.864, "ZBL": 0.911, "Kr–C": 0.928, "Molière": 1.009}, "formulas'_errors_in_%_of_r²SCAN's_distance": {"ZBL": 5.5, "Kr–C": 7.4, "Molière": 16.8}, "of_the_methods_but_Hartree–Fock": {"spread_in_%_of_r²SCAN's_distance": 0.6, "against_ZBL": "all stop the atoms closer together"}}, {"energy_eV": 300, "distance_Å": {"r²SCAN": 0.658, "LDA": 0.656, "PBE0": 0.658, "ωB97M-V": 0.659, "Hartree–Fock": 0.661, "MP2": 0.658, "CCSD(T)": 0.658, "ZBL": 0.662, "Kr–C": 0.674, "Molière": 0.731}, "formulas'_errors_in_%_of_r²SCAN's_distance": {"ZBL": 0.5, "Kr–C": 2.5, "Molière": 11.1}, "of_the_methods_but_Hartree–Fock": {"spread_in_%_of_r²SCAN's_distance": 0.4, "against_ZBL": "all stop the atoms closer together"}}, {"energy_eV": 1000, "distance_Å": {"r²SCAN": 0.4398, "LDA": 0.4387, "PBE0": 0.4396, "ωB97M-V": 0.4398, "Hartree–Fock": 0.4404, "MP2": 0.4397, "CCSD(T)": 0.4397, "ZBL": 0.4397, "Kr–C": 0.4483, "Molière": 0.4687}, "formulas'_errors_in_%_of_r²SCAN's_distance": {"ZBL": 0.0, "Kr–C": 1.9, "Molière": 6.6}, "of_the_methods_but_Hartree–Fock": {"spread_in_%_of_r²SCAN's_distance": 0.2, "against_ZBL": "they disagree on the sign"}}, {"energy_eV": 3000, "distance_Å": {"r²SCAN": 0.2869, "LDA": 0.2866, "PBE0": 0.2869, "ωB97M-V": 0.287, "Hartree–Fock": 0.2872, "MP2": 0.287, "CCSD(T)": 0.287, "ZBL": 0.2839, "Kr–C": 0.2871, "Molière": 0.2871}, "formulas'_errors_in_%_of_r²SCAN's_distance": {"ZBL": -1.1, "Kr–C": 0.1, "Molière": 0.1}, "of_the_methods_but_Hartree–Fock": {"spread_in_%_of_r²SCAN's_distance": 0.2, "against_ZBL": "all stop the atoms farther apart"}}]}, "momentum_transfer_cross_section": {"about": "The classical scattering integral of 1 − cos θ over the impact area, at that energy in the centre-of-mass frame, by our own quadrature. A calculated curve counts only where it's positive, so the pair's attraction is left out. The nuclear stopping is the energy that the moving atom loses to one at rest, integrated over the impact area, and so is that area times half its loss in a head-on collision. It's for the elements' mean masses, and leaves out electronic stopping.", "values": [{"energy_eV": 100, "area_Å²": {"r²SCAN": 2.76, "LDA": 2.72, "PBE0": 2.75, "ωB97M-V": 2.76, "Hartree–Fock": 2.8, "MP2": 2.76, "CCSD(T)": 2.76, "ZBL": 3.16, "Kr–C": 3.28, "Molière": 3.84}, "formulas'_errors_in_%_of_r²SCAN's_area": {"ZBL": 14.6, "Kr–C": 18.9, "Molière": 39.3}, "nuclear_stopping": {"F on Rb": {"energy_in_the_laboratory_eV": 122, "eV_Å²": {"r²SCAN": 100.0, "ZBL": 115.0}}, "Rb on F": {"energy_in_the_laboratory_eV": 550, "eV_Å²": {"r²SCAN": 452.0, "ZBL": 517.0}}}}, {"energy_eV": 300, "area_Å²": {"r²SCAN": 1.66, "LDA": 1.65, "PBE0": 1.66, "ωB97M-V": 1.66, "Hartree–Fock": 1.67, "MP2": 1.66, "CCSD(T)": 1.66, "ZBL": 1.73, "Kr–C": 1.8, "Molière": 2.13}, "formulas'_errors_in_%_of_r²SCAN's_area": {"ZBL": 4.1, "Kr–C": 8.2, "Molière": 28.4}, "nuclear_stopping": {"F on Rb": {"energy_in_the_laboratory_eV": 367, "eV_Å²": {"r²SCAN": 181.0, "ZBL": 189.0}}, "Rb on F": {"energy_in_the_laboratory_eV": 1650, "eV_Å²": {"r²SCAN": 816.0, "ZBL": 850.0}}}}, {"energy_eV": 1000, "area_Å²": {"r²SCAN": 0.811, "LDA": 0.807, "PBE0": 0.811, "ωB97M-V": 0.812, "Hartree–Fock": 0.814, "MP2": 0.811, "CCSD(T)": 0.811, "ZBL": 0.805, "Kr–C": 0.838, "Molière": 0.953}, "formulas'_errors_in_%_of_r²SCAN's_area": {"ZBL": -0.8, "Kr–C": 3.3, "Molière": 17.5}, "nuclear_stopping": {"F on Rb": {"energy_in_the_laboratory_eV": 1222, "eV_Å²": {"r²SCAN": 295.0, "ZBL": 293.0}}, "Rb on F": {"energy_in_the_laboratory_eV": 5499, "eV_Å²": {"r²SCAN": 1330.0, "ZBL": 1320.0}}}}, {"energy_eV": 3000, "area_Å²": {"r²SCAN": 0.363, "LDA": 0.362, "PBE0": 0.363, "ωB97M-V": 0.363, "Hartree–Fock": 0.363, "MP2": 0.363, "CCSD(T)": 0.363, "ZBL": 0.357, "Kr–C": 0.369, "Molière": 0.387}, "formulas'_errors_in_%_of_r²SCAN's_area": {"ZBL": -1.5, "Kr–C": 1.8, "Molière": 6.7}, "nuclear_stopping": {"F on Rb": {"energy_in_the_laboratory_eV": 3667, "eV_Å²": {"r²SCAN": 396.0, "ZBL": 390.0}}, "Rb on F": {"energy_in_the_laboratory_eV": 16496, "eV_Å²": {"r²SCAN": 1780.0, "ZBL": 1750.0}}}}]}, "electronic_states": {"about": "In r²SCAN. The screening is the energy as a share of the bare nuclei's repulsion. The spin is the excess of electrons with one spin over those with the other, or 2S. Where S² is well over S(S + 1), the determinant mixes several spin states, and its spin needn't be the true ground state's. Other methods' spins are given where their lowest configuration's differs. A dipole is positive if the second atom's end is. The next configuration's energy is over the lowest's, and is given only where one that was run lies within 1 eV. It has to differ in its numbers of σ, π, δ or φ electrons, or of doubly filled orbitals.", "values": [{"distance_Å": 0.15, "screening": 0.344, "electrons": "19 σ, 20 π, 7 δ", "spin": 2, "S²": 2.0, "highest_filled_level_eV": -4.28, "dipole_D": 0.55, "starts_tried": 14}, {"distance_Å": 0.2, "screening": 0.268, "electrons": "19 σ, 20 π, 7 δ", "spin": 2, "S²": 2.0, "highest_filled_level_eV": -4.19, "dipole_D": 0.34, "starts_tried": 17}, {"distance_Å": 0.25, "screening": 0.214, "electrons": "21 σ, 20 π, 5 δ", "spin": 2, "S²": 2.0, "highest_filled_level_eV": -4.26, "dipole_D": -0.46, "starts_tried": 18}, {"distance_Å": 0.3, "screening": 0.169, "electrons": "21 σ, 20 π, 5 δ", "spin": 2, "S²": 2.0, "highest_filled_level_eV": -3.66, "dipole_D": -0.1, "next_configuration_eV": 0.9, "starts_tried": 17}, {"distance_Å": 0.35, "screening": 0.134, "electrons": "22 σ, 20 π, 4 δ", "spin": 0, "S²": 0.0, "highest_filled_level_eV": -4.26, "dipole_D": 1.89, "next_configuration_eV": 0.05, "starts_tried": 14}, {"distance_Å": 0.4, "screening": 0.108, "electrons": "22 σ, 20 π, 4 δ", "spin": 0, "S²": 0.0, "highest_filled_level_eV": -4.48, "dipole_D": 2.33, "next_configuration_eV": 0.83, "starts_tried": 9}, {"distance_Å": 0.45, "screening": 0.0881, "electrons": "22 σ, 20 π, 4 δ", "spin": 0, "S²": 0.0, "highest_filled_level_eV": -4.53, "dipole_D": 2.68, "starts_tried": 11}, {"distance_Å": 0.5, "screening": 0.073, "electrons": "22 σ, 20 π, 4 δ", "spin": 0, "S²": 0.0, "highest_filled_level_eV": -4.35, "dipole_D": 2.88, "starts_tried": 11}, {"distance_Å": 0.6, "screening": 0.0512, "electrons": "22 σ, 20 π, 4 δ", "spin": 0, "S²": 0.0, "highest_filled_level_eV": -3.89, "dipole_D": 2.8, "starts_tried": 12}, {"distance_Å": 0.7, "screening": 0.0351, "electrons": "22 σ, 20 π, 4 δ", "spin": 0, "S²": 0.0, "highest_filled_level_eV": -3.54, "dipole_D": 2.1, "starts_tried": 12}, {"distance_Å": 0.8, "screening": 0.0234, "electrons": "22 σ, 20 π, 4 δ", "spin": 0, "S²": 0.0, "highest_filled_level_eV": -3.31, "dipole_D": 1.19, "starts_tried": 12}, {"distance_Å": 0.9, "screening": 0.0155, "electrons": "22 σ, 20 π, 4 δ", "spin": 0, "S²": 0.0, "highest_filled_level_eV": -3.17, "dipole_D": 0.54, "starts_tried": 8}, {"distance_Å": 1.0, "screening": 0.0104, "electrons": "22 σ, 20 π, 4 δ", "spin": 0, "S²": 0.0, "highest_filled_level_eV": -3.1, "dipole_D": 0.19, "starts_tried": 8}, {"distance_Å": 1.1, "screening": 0.00703, "electrons": "22 σ, 20 π, 4 δ", "spin": 0, "S²": 0.0, "highest_filled_level_eV": -3.07, "dipole_D": -0.05, "starts_tried": 8}, {"distance_Å": 1.2, "screening": 0.00475, "electrons": "22 σ, 20 π, 4 δ", "spin": 0, "S²": 0.0, "highest_filled_level_eV": -3.09, "dipole_D": -0.25, "starts_tried": 8}, {"distance_Å": 1.3, "screening": 0.0031, "electrons": "22 σ, 20 π, 4 δ", "spin": 0, "S²": 0.0, "highest_filled_level_eV": -3.25, "dipole_D": -0.19, "starts_tried": 8}, {"distance_Å": 1.4, "screening": 0.00181, "electrons": "22 σ, 20 π, 4 δ", "spin": 0, "S²": 0.0, "highest_filled_level_eV": -3.68, "dipole_D": 0.44, "starts_tried": 5}, {"distance_Å": 1.5, "screening": 0.000766, "electrons": "22 σ, 20 π, 4 δ", "spin": 0, "S²": 0.0, "highest_filled_level_eV": -4.25, "dipole_D": 1.48, "starts_tried": 5}, {"distance_Å": 1.6, "screening": -7.68e-05, "electrons": "22 σ, 20 π, 4 δ", "spin": 0, "S²": 0.0, "highest_filled_level_eV": -4.77, "dipole_D": 2.61, "starts_tried": 5}, {"distance_Å": 1.8, "screening": -0.00126, "electrons": "22 σ, 20 π, 4 δ", "spin": 0, "S²": 0.0, "highest_filled_level_eV": -5.33, "dipole_D": 4.68, "starts_tried": 5}]}, "convergence_with_the_basis": [{"distance_Å": 0.3, "r²SCAN_eV": {"double_zeta": 2716.7, "triple_zeta": 2698.6, "quadruple_zeta": 2697.4}, "triple_over_quadruple_in_%": 0.0}, {"distance_Å": 0.7, "r²SCAN_eV": {"double_zeta": 242.5, "triple_zeta": 240.3, "quadruple_zeta": 240.0}, "triple_over_quadruple_in_%": 0.2}, {"distance_Å": 1.1, "r²SCAN_eV": {"double_zeta": 31.04, "triple_zeta": 30.65, "quadruple_zeta": 30.59}, "triple_over_quadruple_in_%": 0.2}, {"distance_Å": 1.5, "r²SCAN_eV": {"double_zeta": 2.528, "triple_zeta": 2.45, "quadruple_zeta": 2.43}, "triple_over_quadruple_in_%": 0.8}], "against_VASP": {"about": "How close VASP's PAW files can come. These are other runs than those above: r²SCAN without spin and with Fermi smearing of 0.3 eV, for the pair and its atoms, so that both codes treat spin and occupations alike. The values are free energies. VASP had its PBE-made files, a cubic box of 11 Å and the stated cutoff. Its error is against PySCF with all electrons, and includes those of its frozen cores, its overlapping spheres, its cutoff and its box, and that of PySCF's basis. The box's reached 3.5% in tests with Cs, at 3 eV. VASP's error is given as a percentage only where the all-electron repulsion is over 3 eV. A null is a run that didn't converge or finish, as VASP's may not where its spheres overlap far.", "values": [{"distance_Å": 0.7, "all_electrons_eV": 239.9, "VASP_eV": {"F and Rb_pv at 400 eV": 290.8, "F and Rb_sv at 400 eV": 244.1, "F_h_GW and Rb_sv_GW at 900 eV": 220.9}, "error_in_%": {"F and Rb_pv at 400 eV": 21.2, "F and Rb_sv at 400 eV": 1.7, "F_h_GW and Rb_sv_GW at 900 eV": -7.9}}, {"distance_Å": 0.8, "all_electrons_eV": 139.9, "VASP_eV": {"F and Rb_pv at 400 eV": 199.6, "F and Rb_sv at 400 eV": 155.6, "F_h_GW and Rb_sv_GW at 900 eV": 154.1}, "error_in_%": {"F and Rb_pv at 400 eV": 42.7, "F and Rb_sv at 400 eV": 11.2, "F_h_GW and Rb_sv_GW at 900 eV": 10.2}}, {"distance_Å": 0.9, "all_electrons_eV": 82.39, "VASP_eV": {"F and Rb_pv at 400 eV": 137.0, "F and Rb_sv at 400 eV": 100.9, "F_h_GW and Rb_sv_GW at 900 eV": 94.74}, "error_in_%": {"F and Rb_pv at 400 eV": 66.3, "F and Rb_sv at 400 eV": 22.5, "F_h_GW and Rb_sv_GW at 900 eV": 15.0}}, {"distance_Å": 1.0, "all_electrons_eV": 49.43, "VASP_eV": {"F and Rb_pv at 400 eV": 93.59, "F and Rb_sv at 400 eV": 65.4, "F_h_GW and Rb_sv_GW at 900 eV": 56.34}, "error_in_%": {"F and Rb_pv at 400 eV": 89.3, "F and Rb_sv at 400 eV": 32.3, "F_h_GW and Rb_sv_GW at 900 eV": 14.0}}, {"distance_Å": 1.1, "all_electrons_eV": 30.2, "VASP_eV": {"F and Rb_pv at 400 eV": 63.22, "F and Rb_sv at 400 eV": 41.64, "F_h_GW and Rb_sv_GW at 900 eV": 33.84}, "error_in_%": {"F and Rb_pv at 400 eV": 109.3, "F and Rb_sv at 400 eV": 37.9, "F_h_GW and Rb_sv_GW at 900 eV": 12.0}}, {"distance_Å": 1.2, "all_electrons_eV": 18.55, "VASP_eV": {"F and Rb_pv at 400 eV": 41.83, "F and Rb_sv at 400 eV": 25.73, "F_h_GW and Rb_sv_GW at 900 eV": 20.18}, "error_in_%": {"F and Rb_pv at 400 eV": 125.6, "F and Rb_sv at 400 eV": 38.7, "F_h_GW and Rb_sv_GW at 900 eV": 8.8}}, {"distance_Å": 1.3, "all_electrons_eV": 11.0, "VASP_eV": {"F and Rb_pv at 400 eV": 26.67, "F and Rb_sv at 400 eV": 15.06, "F_h_GW and Rb_sv_GW at 900 eV": 11.37}, "error_in_%": {"F and Rb_pv at 400 eV": 142.4, "F and Rb_sv at 400 eV": 36.8, "F_h_GW and Rb_sv_GW at 900 eV": 3.4}}, {"distance_Å": 1.4, "all_electrons_eV": 5.773, "VASP_eV": {"F and Rb_pv at 400 eV": 15.91, "F and Rb_sv at 400 eV": 7.875, "F_h_GW and Rb_sv_GW at 900 eV": 5.686}, "error_in_%": {"F and Rb_pv at 400 eV": 175.7, "F and Rb_sv at 400 eV": 36.4, "F_h_GW and Rb_sv_GW at 900 eV": -1.5}}, {"distance_Å": 1.5, "all_electrons_eV": 2.022, "VASP_eV": {"F and Rb_pv at 400 eV": 8.39, "F and Rb_sv at 400 eV": 3.096, "F_h_GW and Rb_sv_GW at 900 eV": 1.966}}, {"distance_Å": 1.6, "all_electrons_eV": -0.657, "VASP_eV": {"F and Rb_pv at 400 eV": 3.261, "F and Rb_sv at 400 eV": -0.067, "F_h_GW and Rb_sv_GW at 900 eV": -0.622}}, {"distance_Å": 1.8, "all_electrons_eV": -3.794, "VASP_eV": {"F and Rb_pv at 400 eV": -2.318, "F and Rb_sv at 400 eV": -3.559, "F_h_GW and Rb_sv_GW at 900 eV": -3.708}}, {"distance_Å": 2.0, "all_electrons_eV": -5.117, "VASP_eV": {"F and Rb_pv at 400 eV": -4.52, "F and Rb_sv at 400 eV": -4.997, "F_h_GW and Rb_sv_GW at 900 eV": -5.032}}]}, "run_times": ["a free atom's levels in PySCF, in r²SCAN and then Hartree–Fock, to choose its frozen core, 2 runs (1 atoms): 3 to 5 s each on 16 vCPUs (AMD EPYC).", "all-electron runs of a free atom in PySCF: a search of its configurations in r²SCAN, and then LDA, PBE0, ωB97M-V, Hartree–Fock, MP2 and CCSD(T), 2 runs (1 atoms): 5 to 52 s each on 16 vCPUs (AMD EPYC).", "all-electron runs of the pair at each distance in PySCF: a search of its configurations in r²SCAN, and then LDA, PBE0, ωB97M-V, Hartree–Fock, MP2 and CCSD(T) (2 atoms): 2,635 s on 32 vCPUs (Intel Xeon).", "a search of the pair's configurations, in all-electron Hartree–Fock in PySCF (2 atoms): 125 s on 16 vCPUs (AMD EPYC).", "all-electron r²SCAN single points without spin in PySCF, of the pair and its atoms (2 atoms): 65 s on 16 vCPUs (AMD EPYC)."]}